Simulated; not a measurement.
{"formula": "Sc6FeTe2", "space_group": "P-62m", "property": "vacancy", "of": {"defect": "Sc vacancy", "site": ["Sc", "3f", 0.3905, 0, 0], "charge": 0}, "method": {"name": "r²SCAN supercell, relaxed in a fixed cell", "program": "dft", "known_error": "In 25 pure metals the vacancy's energy was 0.3 eV from the measured one on average and up to 1.1 eV off; no alloy or metallic compound was checked, and of magnetic compounds only two oxides, whose O vacancies were 0.3 and 0.9 eV too high."}, "notes": ["It is in a ferromagnetic supercell of 54 atoms that repeats every 10.9 Å.", "In the compound the chemical potential of Sc is at most its element's, and wherever it is lower, the vacancy costs less by as much.", "An element's sites are numbered in the order in which the structure lists them.", "The values leave out spin–orbit coupling.", "The remaining notes are on the crystal's structure and ground state.", "r²SCAN can give a metal moments that are too large, or that the real one lacks, and can choose the wrong order."], "values": {"formation_energy_with_its_atom_put_in_its_element_eV": 1.32, "the_same_with_no_atom_moved_eV": 1.56, "element_as": "hcp Sc (space group P6_3/mmc, ferromagnetic in r²SCAN, unlike the real metal; the moments lower that metal by about 40 meV per Sc atom)", "change_of_net_moment_muB": -2.6}, "structure": {"cell": {"a": 7.711, "c": 3.852}, "sites": [["Sc", "3f", 0.3905, 0, 0], ["Sc", "3g", 0.7645, 0, 0.5], ["Fe", "1a", 0, 0, 0], ["Te", "2d", "1/3", "2/3", 0.5]], "relaxed_in": "r²SCAN", "starting_structure": "a calculated one from the Materials Project"}, "ground_state": {"method": "r²SCAN", "program": "dft", "energy_above_hull_meV_per_atom": 0, "magnetic_order": "ferromagnetic"}, "notes_on_the_results": {"notes": ["Of the sites that DFT relaxed, the cheapest is Sc1.", "Relaxing moves the nearest atoms: 1 Fe by 0.27 Å outwards; 4 Te by 0.02 Å outwards; 6 Sc by 0.09 Å inwards on average.", "A learned potential (PET-OMat) gave DFT its first guesses, and found no other low minimum by pushing the atoms around this vacancy. Also relaxed: Sc2, 0.67 eV higher (its largest move is Sc's 0.16 Å). That comparison is only on the relaxation's coarser k-points."]}, "run_times": {"this_property": ["The learned potential PET-OMat, relaxations of a supercell with a vacancy (53 atoms, 2 defect positions): 23 s on 16 vCPUs (AMD EPYC).", "r²SCAN relaxation in a fixed cell, 3 runs (3×3×3 k-mesh, spin-polarised, 5 steps): from 3.8 min (54 atoms) to 5.6 min (53 atoms) on 16 vCPUs (Intel Xeon), summing to 14 min.", "r²SCAN single point, 4 runs (spin-polarised): from 3.1 min (9 atoms, 1,050 k-points) to 18 min (53 atoms, 175 k-points) on 16 vCPUs (Intel Xeon), summing to 30 min.", "r²SCAN single point (9 atoms, 162 k-points, spin-polarised): 47 s on 4 vCPUs (Intel Xeon).", "Together these used 12 vCPU-hours.", "Its runs, timed or not, include those on the perfect crystal, but not any shared ones behind its element's energy."]}}